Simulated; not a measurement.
{"film": "amorphous In–Ga oxide (In:Ga = 2:1)", "defect": "a proton", "series": "Protons in whole cells of amorphous In–Ga–Zn oxides, from film to film", "method": "Plane-wave PAW DFT in our DFT code, at the one k-point (¼, ¼, ¼) and at the film's own fixed lattice. r²SCAN found the structures, with the middle of a smooth cutoff at 330 eV in the searches and then at 540 eV. HSE06, DD-PBE0 and HISS are single points at those structures, at 510 eV. DD-PBE0 has 1/ε∞ = 0.259 of exact exchange, by the film's calculated ε∞, and HISS is a double range-separated hybrid. An even number of electrons was relaxed without spin, and then tested for a lower magnetic state in r²SCAN, but not in the hybrids. \"HSE06, relaxed\" has each structure converged again in HSE06. The search alone was at the k-point (½, ½, ½). A site is named by the metals about its O in the perfect film. The proton was relaxed from three starts on every O, and from more on the lower ones, with no anneal of the film. The hydride was relaxed in holes throughout the cell, and again about the lowest. A minimum or a hop wasn't kept if its atoms that move over 0.5 Å are 20 or more, and form a chain across the cell, and so join their own images. A glass can relax for good when it's disturbed. So at low or limiting minima the defect was undone and the film relaxed, and any gain of over 0.05 eV was added back there, and at each minimum that is nearer to that film than to the first. That test can miss a gain, so a low site may still owe some of its depth to one. It can also find a gain that a form hadn't taken, which puts that form too high. H⁻ was also searched at a few single sites of the same cell, at (¼, ¼, ¼) and with its hops. The lowest of those forms count too where, after tests for a chain and for a gain, they lie clearly under the others in r²SCAN or in a hybrid's single point. At −1, H was also searched throughout the cell as a hydroxyl beside two electrons that metals trap, mostly by drawing two metals together as the O between them made way. That search was at (¼, ¼, ¼), and passed over any form whose undoing left the glass itself lower. Each such form has its own correction for images. It had no hops, so how fast it arises is unknown. The table's energies are r²SCAN single points at 540 eV on the search's structures. An O's lowest minimum may also be one that the search for hops came upon, and the low sites were searched hardest. The cell's lowest were relaxed again at 540 eV. A linear fit of ours, of the hybrids' energies to interatomic distances, then picked any further minima of charge +1 that a hybrid might put under the lowest, and up to three of those were converged too. One was passed over if it lay in another relaxed film, or if its own or a neighbour's undoing showed a gain in r²SCAN, or by that fit one of over half its depth in a hybrid. No value is the fit's. A formation energy has the Fermi level at the same method's conduction edge, with the atoms at rest, counts O from ½O₂ and H from ½H₂, and has Kumagai and Oba's correction for a charge's images, as the mean over the cell's converged structures at that charge. The level is the Fermi level at which the lowest forms that were found at the two charges tie, wherever they lie in the cell. It's counted from that edge, so one in the gap is negative. Lengths, charges and harmonic wavenumbers are r²SCAN's. In, Ga and Zn count as bonded to O within 2.65, 2.35 and 2.5 Å, and to H within 2.45, 2.2 and 2.25. A bond to O is broken or made if it passes that by 0.15 Å on both sides.", "film's_making": "The film is modelled by 8 cubic, periodic and stoichiometric cells of 180 atoms, with no surface and no hydrogen of their own. A learned potential cooled each from a melt, at 10 K/ps from 1,900 to 700 K, at no pressure. r²SCAN relaxed the cells to zero pressure, though a cube keeps a shear stress of about 1 GPa, and aged them: it put a vacancy (neutral, and +2) or a proton at each O, or a hydride beside each metal atom, relaxed, undid that and relaxed again, and kept any form that was over 0.04 eV lower with no O–O or metal–metal bond. A wider search can still find lower ones. A sputtered or ALD film isn't made so, and its structure may differ.", "known_errors": "In six cells of different compositions, r²SCAN's search for the proton went on with more starts at every O and about 70% more hops, which lowered the lowest site in one, by 0.06 eV. An anneal by a learned potential, of 32 ps at up to 900 K, then led to a deeper site in two, by 0.12 and 0.18 eV (9 and 15% of the long-range barrier), or in all six, by up to 0.5, if changes that span the cell count. None of those cells was of lowered density. Some of a site's depth in a hybrid may be a gain of the film's that r²SCAN lacks. The remaining tests were of defects at single sites in such films. Forms in five compositions were relaxed again in cells eight times as large, in r²SCAN at the lower cutoff and with no new search. Some bare vacancies then gave their electrons to the band, and fell by 0.4 to 1.5 eV (30% of r²SCAN's gap or more), so the small cell can hold forms that a film wouldn't. They were all three neutral ones whose filled level lay within 0.3 eV of the conduction edge, three of 13 from there to 0.7, and seven of nine at +1 within 0.6, but none of 13 deeper forms. With electrons kept at the defect, 39 levels moved by 0.05 eV (root mean square; 4% of that gap), and 81 formation energies by 0.06, but 20 others, in which more than five atoms move over 0.5 Å, by 0.18 (15%). At the same structures, 16 r²SCAN levels differed in VASP by 0.04 eV, and 40 formation energies by 0.07 (root mean squares; 3 and 5% of the gap). From each method's conduction edge, 29 levels lay on average 0.57 eV higher in r²SCAN than in the RPA with G₀W₀'s edge, and 0.40 higher in HSE06 (19 and 14% of G₀W₀'s gap). DD-PBE0's and HISS's differed from the RPA's by 2 and 5% of it (root mean squares), though their gaps are 17% wider. Those tests were made before the hydroxyl was searched at −1. With about twice the starts its energy stayed within 0.05 eV at 17 of 24 sites, fell at six, by up to 0.3 eV (about 25% of r²SCAN's gap), and rose at one, by 0.4. A site then also starts from the whole cell's other minima, which lowered about one in eight, by a median of 0.3 eV and up to 1.2. Others may be missed by as much. In cells eight times as large, 20 forms with two electrons trapped beside one H were relaxed again too. Five of the nine whose filled level lay over r²SCAN's conduction edge or within 0.3 eV of it gave them to the band, but none of 11 deeper ones. With their electrons kept, their levels moved by 0.05 eV (root mean square; 3% of r²SCAN's gap). With the hydroxyl, 13 r²SCAN levels differed in VASP by 0.02 eV (2% of the gap), and 11 lay on average 0.57 eV over the RPA's, HSE06's 0.36 over, DD-PBE0's 0.04 under and HISS's 0.06 over (19, 12, 1 and 2% of G₀W₀'s gap). The correction for images puts its whole charge at the H, which by a model of two point charges lowers its level by about 0.02 eV.", "lab_check": "We found no measured thermodynamic level or formation energy of this defect in an amorphous film, so those and their trends with composition are unchecked. r²SCAN and HSE06 make H a shallow donor in crystalline ZnO, In₂O₃ and β-Ga₂O₃, as H or muonium is observed to be, while DD-PBE0 and HISS put its (+1/−1) level 0.3 eV under β-Ga₂O₃'s conduction edge. In dense amorphous InGaZnO₄ each method makes the lowest H⁺ stabler than the lowest H⁻ up to the conduction edge, in all eight cells, and in HSE06 no neutral atom was stable at any of 58 sites, as measured carriers and muons imply. A hydroxyl beside two trapped electrons, which was searched after that check, is stabler than the cell's lowest H⁺ at the edge in one of them in DD-PBE0 and HISS, and in none in r²SCAN or HSE06. With no bar set, H⁻'s filled level there (at the 50 or so sites where it stood out from the valence band) was on average 27% shallower in HSE06 than a measured state that grows with H but may be OH's, and 3 to 6% deeper in HISS and DD-PBE0. Five of hydrogen's harmonic wavenumbers in crystalline ZnO and In₂O₃ were 5.3% from measured ones in r²SCAN (root mean square, with the stretches' anharmonicity taken out), which just misses our bar of 5%. HSE06's gap of amorphous InGaZnO₄ is 21% under measured ones, and DD-PBE0's and HISS's are 8 to 9% over.", "cell": {"name": "cell 6", "atoms": "In48 Ga24 O108", "side_Å": 13.28, "film's_density_g/cm³": 6.44, "defects_per_cm³": "4e+20"}, "table_in_r²SCAN": {"columns": "the O and its metals; and at its lowest minimum, H's distances to that O and to the next in Å, the furthest move of an atom of the film in Å, and the energy. Energies are in eV, over the table's lowest.", "rows": ["72 In4 0.978 2.16 0.6 1.21", "73 In3Ga 1.009 1.55 0.5 1.22", "75 In3Ga 0.984 1.75 0.3 0.74", "76 InGa2 1.015 1.62 0.3 1.34", "77 In2Ga 0.974 2.04 1.9 0.17", "78 In4 0.991 1.79 0.7 0.78", "79 In2Ga 1.029 1.55 0.4 0.39", "80 In2Ga 0.973 2.36 0.2 0.99", "81 In2Ga2 0.984 1.97 0.5 0.50", "82 In2Ga2 0.975 2.03 0.8 1.02", "83 In2Ga 0.972 2.09 0.2 0.92", "84 In3 1.006 1.72 0.4 1.00", "85 In2Ga2 0.982 1.81 1.3 0.83", "86 In3Ga 0.978 2.11 0.4 0.82", "87 In3Ga 0.972 2.13 0.7 0.99", "88 In3 0.991 1.80 0.3 0.24", "89 In3Ga 1.005 1.69 0.4 1.13", "90 In3 0.998 1.85 0.3 0.47", "91 In4 0.978 1.79 0.5 0.30", "92 In2Ga 0.983 1.86 0.2 0.67", "93 Ga3 0.969 2.32 1.6 0.70", "94 InGa2 0.984 1.97 0.7 0.42", "95 In2Ga2 0.991 1.82 0.7 0.81", "96 In3Ga 0.992 1.89 1.2 0.87", "97 InGa2 0.974 2.57 0.2 1.17", "98 In4 0.979 2.15 0.8 1.08", "99 InGa2 0.971 2.31 0.4 0.97", "100 In3Ga 1.015 1.59 0.7 1.21", "101 In4 1.002 1.70 0.6 1.10", "102 In3Ga 1.033 1.46 0.3 1.14", "103 In3Ga 0.981 1.79 0.6 0.89", "104 InGa2 0.990 1.84 0.4 0.50", "105 In3Ga 1.005 1.59 0.4 1.17", "106 In2Ga 0.980 1.95 0.3 0.78", "107 In3Ga 0.993 1.79 0.7 1.66", "108 In3Ga 1.004 1.75 0.6 1.09", "109 In3Ga 0.974 1.99 0.4 0.62", "110 InGa2 0.971 2.12 0.8 0.64", "112 In4 1.026 1.47 0.9 0.64", "113 InGa2 0.972 2.08 0.6 1.14", "114 In3 0.983 2.21 0.3 0.59", "115 In3 0.969 2.32 0.2 0.79", "116 In2Ga2 1.019 1.63 0.3 1.41", "117 In2Ga 1.058 1.43 0.5 0.75", "118 In3 1.045 1.48 0.3 0.75", "119 In3Ga 0.973 2.19 1.0 0.58", "120 In2Ga 0.967 2.39 0.8 0.86", "121 InGa2 1.009 1.68 0.4 1.42", "122 In3Ga 1.020 1.56 0.5 0.87", "123 In4 1.009 1.69 0.4 1.64", "124 In4 1.020 1.53 0.3 1.19", "125 In2Ga2 0.973 2.11 0.5 1.09", "126 In4 1.012 1.70 0.6 1.16", "127 In4 0.981 1.91 1.1 1.05", "128 In2Ga 0.976 2.12 0.4 0.56", "129 In4 0.988 1.84 0.8 0.25", "130 In3 0.995 1.73 0.2 0.62", "131 In2Ga 1.019 1.66 0.3 0.30", "132 In2Ga 0.982 2.07 0.6 0.64", "133 In2Ga 0.976 1.78 0.4 0.00", "134 In3Ga 0.988 1.71 0.5 1.59", "135 InGa2 0.974 2.30 1.0 0.50", "136 In3 0.975 2.03 0.3 0.53", "137 In2Ga 1.032 1.61 0.9 0.58", "138 In2Ga 0.969 2.38 0.4 1.20", "139 In3Ga 0.982 2.05 0.8 0.65", "140 In2Ga 0.986 1.92 0.6 0.27", "141 In3 1.003 1.76 0.3 0.47", "142 In2Ga 1.060 1.50 1.1 0.80", "143 In4 0.970 2.25 1.2 0.70", "144 In2Ga 0.991 1.93 0.6 0.71", "145 In2Ga 0.975 2.11 1.1 0.29", "146 InGa2 0.977 1.89 0.2 0.69", "147 Ga3 0.971 2.20 0.8 1.28", "149 In2Ga 1.026 1.53 0.8 0.80", "150 InGa2 0.970 2.44 0.6 0.64", "151 Ga3 0.997 1.75 0.4 0.08", "152 In3 0.980 1.78 0.7 0.45", "153 In3 0.997 1.71 0.7 0.71", "154 In4 1.012 1.62 0.6 1.08", "155 InGa2 1.031 1.58 0.6 0.92", "156 In3Ga 0.968 2.56 1.1 1.14", "157 In3 0.978 1.92 0.3 1.11", "158 InGa2 1.041 1.43 0.7 0.67", "159 In3 0.976 2.33 0.6 0.84", "160 In2Ga 1.009 1.63 0.3 0.31", "161 In2Ga2 0.976 1.93 0.6 0.94", "162 In3 0.989 1.82 0.5 0.70", "163 In2Ga 0.977 2.27 0.3 0.82", "164 In2Ga2 1.006 1.70 0.7 0.86", "165 In3Ga 0.993 1.65 0.6 0.73", "166 In3Ga 0.971 2.25 0.7 1.04", "167 In2Ga 1.007 1.73 0.6 0.92", "168 In2Ga 0.978 2.41 0.2 0.78", "169 In4 1.022 1.57 0.5 0.91", "170 In3Ga 0.988 1.95 0.8 0.76", "171 In3Ga 0.986 1.94 0.6 1.02", "172 In2Ga 1.006 1.69 0.6 0.60", "173 In3Ga 0.981 2.05 0.3 1.81", "174 In3Ga 1.015 1.60 0.4 0.84", "175 In3Ga 0.977 1.92 0.6 0.87", "176 In2Ga2 0.975 2.49 0.9 1.04", "177 In2Ga 0.984 2.06 0.2 1.15", "178 In2Ga 0.972 2.37 0.2 0.72", "179 In2Ga 0.994 1.75 0.6 0.69"], "mean_eV": 0.83, "standard_deviation_eV": 0.34, "mean_by_metals_eV": {"In2Ga": "0.65 at 27 sites", "In3": "0.66 at 14 sites", "Ga3": "0.69 at 3 sites", "InGa2": "0.85 at 13 sites", "In4": "0.94 at 14 sites", "In2Ga2": "0.95 at 9 sites", "In3Ga": "1.02 at 25 sites"}}, "O_on_which_no_minimum_was_kept": {"In2Ga2": 2, "In2Ga": 1}, "cell's_gap_eV": {"r²SCAN": 1.55, "HSE06": 2.56, "DD-PBE0": 3.34, "HISS": 3.52, "HSE06, relaxed": 2.62}, "lowest_at_charge_+1": [{"site": "O 133 (In2Ga)", "its_metals_in_the_perfect_film_(and_how_many_O_each_has)": "Ga at 1.82 Å (4 O), In at 2.11 Å (6 O), In at 2.25 Å (6 O)", "hydrogen_is": "a hydroxyl", "hydrogen": [{"nearest_O_Å": 0.976, "next_O_Å": 1.78, "between_those_O_Å": 2.55, "nearest_O's_metals": "Ga at 1.84 Å (4 O), In at 2.21 Å (6 O)", "Bader_charge_e": 0.64}], "H's_wavenumbers_cm⁻¹": [3500, 989, 676], "film's_change": {"furthest_move": "O by 0.36 Å", "bonds_broken": "1 In–O"}, "atoms_within_3.5_Å_xyz": "H 0.00 0.00 0.00; O 0.66 -0.29 -0.66; O -1.67 -0.49 0.36; O 0.98 1.42 1.59; Ga 2.12 0.81 -0.90; Ga -1.18 -1.83 1.51; In -1.84 -1.07 -1.74; In 1.43 -2.34 -0.94; O -1.34 1.11 -2.34; O -0.19 -3.00 0.39; O 0.22 -1.47 2.68; O -0.97 3.01 0.00; Ga -3.17 0.55 0.77; O -0.24 -2.46 -2.39; In -0.62 2.72 2.01; O 1.66 2.08 -2.18; O 3.01 -0.79 -1.53; Ga 0.29 1.38 -3.18", "formation_energy_eV": {"r²SCAN": -1.38, "HSE06": -1.26, "DD-PBE0": -0.93, "HISS": -0.98, "HSE06, relaxed": -1.24}}, {"site": "O 151 (Ga3)", "its_metals_in_the_perfect_film_(and_how_many_O_each_has)": "Ga at 1.81 Å (4 O), Ga at 1.88 Å (5 O), Ga at 2.00 Å (5 O)", "hydrogen_is": "a hydroxyl", "hydrogen": [{"nearest_O_Å": 0.997, "next_O_Å": 1.75, "between_those_O_Å": 2.74, "nearest_O's_metals": "Ga at 1.88 Å (4 O), Ga at 1.98 Å (5 O)", "Bader_charge_e": 0.63}], "H's_wavenumbers_cm⁻¹": [3114, 1223, 890], "film's_change": {"furthest_move": "O by 0.37 Å", "bonds_broken": "1 Ga–O"}, "atoms_within_3.5_Å_xyz": "H 0.00 0.00 0.00; O 0.74 -0.15 0.65; O -1.40 0.45 -0.95; Ga 0.53 1.15 1.98; Ga 2.45 -0.48 -0.27; O -1.28 -2.12 0.65; O -1.29 1.49 1.88; O 2.33 1.36 -0.90; Ga 0.46 -2.66 1.06; Ga -0.88 0.40 -2.75; O -0.23 -1.37 -2.66; In -2.86 -0.96 -0.30; In -2.14 2.21 -0.03; O 2.01 -2.37 0.14; O 1.11 2.80 1.36; O 2.57 -0.88 -2.18", "formation_energy_eV": {"r²SCAN": -1.3, "HSE06": -1.14, "DD-PBE0": -0.81, "HISS": -0.8, "HSE06, relaxed": -1.11}}], "lowest_H⁻_at_charge_−1,_from_176_starts": [{"hydrogen_is": "H on metal", "hydrogen": [{"nearest_O_Å": 2.4, "its_metals": "In at 1.84 Å (5 O), In at 1.98 Å (5 O)", "Bader_charge_e": -0.43}], "H's_wavenumbers_cm⁻¹": [1440, 1010, 657], "film's_change": {"furthest_move": "O by 1.33 Å", "move_over_0.5_Å": "4 O", "bonds_broken": "1 In–O and 1 Ga–O", "bonds_made": "1 In–O and 2 Ga–O"}, "atoms_within_3.5_Å_xyz": "H 0.00 0.00 0.00; In -0.37 1.16 -1.39; In 1.72 -0.96 -0.26; O 1.66 -0.04 1.73; O 1.42 -0.02 -2.21; O -2.32 0.30 -1.24; Ga 1.58 1.76 1.20; O 0.40 -2.72 -0.55; O 1.28 2.46 -0.61; O -0.05 2.19 2.04; O -2.33 -2.18 0.79; O 3.34 0.79 -0.19; In -0.76 -2.80 1.91; O -1.60 2.97 -0.84", "formation_energy_eV": {"r²SCAN": 0.9, "HSE06": 0.68, "DD-PBE0": 0.33, "HISS": 0.15, "HSE06, relaxed": 0.64}, "notes": ["It came from the search at a single site, whose runs are in that one's record.", "The film doesn't go back once this form is undone, but in r²SCAN stays 0.12 eV over where it began, which could hide a gain of its own."]}, {"hydrogen_is": "H on metal", "hydrogen": [{"nearest_O_Å": 2.289, "its_metals": "In at 1.78 Å (5 O), In at 2.04 Å (5 O)", "Bader_charge_e": -0.41}], "H's_wavenumbers_cm⁻¹": [1637, 925, 604], "film's_change": {"furthest_move": "O by 0.56 Å", "move_over_0.5_Å": "2 O", "bonds_broken": "1 Ga–O", "bonds_made": "1 In–O and 1 Ga–O"}, "atoms_within_3.5_Å_xyz": "H 0.00 0.00 0.00; In -0.50 0.89 -1.46; In 1.59 -1.26 -0.26; O 0.82 -1.28 1.71; Ga 1.58 1.78 0.96; O 1.35 -0.33 -2.23; O -0.03 1.89 1.84; O -2.43 0.01 -1.33; O 1.20 2.36 -0.84; O 2.89 0.57 0.28; O 0.35 -3.04 -0.63; O -2.21 -2.34 0.69; O -1.75 2.65 -0.93; In -0.53 -2.90 1.78", "formation_energy_eV": {"r²SCAN": 0.94, "HSE06": 0.82, "DD-PBE0": 0.48, "HISS": 0.41, "HSE06, relaxed": 0.78}}, {"hydrogen_is": "H on metal", "hydrogen": [{"nearest_O_Å": 2.268, "its_metals": "In at 1.78 Å (5 O), In at 2.01 Å (5 O)", "Bader_charge_e": -0.4}], "H's_wavenumbers_cm⁻¹": [1633, 955, 603], "film's_change": {"furthest_move": "O by 0.50 Å", "bonds_broken": "1 Ga–O", "bonds_made": "1 Ga–O"}, "atoms_within_3.5_Å_xyz": "H 0.00 0.00 0.00; In -0.50 0.89 -1.46; In 1.50 -1.32 -0.25; O 0.67 -1.32 1.72; Ga 1.59 1.74 0.95; O -0.04 1.88 1.80; O 1.33 -0.35 -2.24; O -2.42 -0.03 -1.32; O 1.24 2.32 -0.86; O 2.87 0.48 0.29; O 0.32 -3.09 -0.74; O -1.74 2.66 -0.91", "formation_energy_eV": {"r²SCAN": 0.97, "HSE06": 0.83, "DD-PBE0": 0.48, "HISS": 0.4, "HSE06, relaxed": 0.8}}], "level_(+1/−1)_with_H⁻_alone_at_−1,_from_the_conduction_edge_eV": {"r²SCAN": 1.14, "HSE06": 0.97, "DD-PBE0": 0.63, "HISS": 0.57, "HSE06, relaxed": 0.94}, "methods_agree_on_its_sign": true, "lowest_hydroxyls_beside_two_trapped_electrons_at_charge_−1,_from_375_starts": [{"hydrogen_is": "a hydroxyl", "hydrogen": [{"nearest_O_Å": 1.0, "next_O_Å": 1.66, "between_those_O_Å": 2.64, "nearest_O's_metals": "In at 2.12 Å (5 O), In at 2.14 Å (4 O)", "Bader_charge_e": 0.63}], "trapped_electrons": {"of_the_highest_filled_level": "In with 3 O has 23% (and gains 0.70 e), In with 4 O has 12% (and gains 0.34 e)", "closest_of_those_metals": "In–In at 2.80 Å, against 3.33 in the perfect film"}, "H's_wavenumbers_cm⁻¹": [3032, 1162, 865], "film's_change": {"furthest_move": "O by 1.82 Å", "move_over_0.5_Å": "4 O and 1 In", "bonds_broken": "3 In–O and 2 Ga–O", "bonds_made": "3 In–O and 2 Ga–O"}, "atoms_within_3.5_Å_xyz": "H 0.00 0.00 0.00; O -0.75 -0.49 0.44; O 1.36 0.46 -0.83; In -0.25 -2.56 0.60; In -2.55 -0.26 -0.67; O 0.77 2.59 0.64; O -1.36 0.51 -2.43; In 0.50 1.50 -2.54; Ga 2.43 1.92 -0.07; In 2.55 -0.91 -1.81; O 1.39 -2.27 1.94; O 1.23 -2.54 -2.01; O 2.68 1.26 1.84", "formation_energy_eV": {"r²SCAN": 0.1, "HSE06": -0.21, "DD-PBE0": -0.54, "HISS": -0.51, "HSE06, relaxed": -0.25}}, {"hydrogen_is": "a hydroxyl", "hydrogen": [{"nearest_O_Å": 0.971, "next_O_Å": 2.02, "between_those_O_Å": 2.84, "nearest_O's_metals": "In at 2.16 Å (5 O), In at 2.21 Å (6 O)", "Bader_charge_e": 0.6}], "trapped_electrons": {"of_the_highest_filled_level": "In with 3 O has 23% (and gains 0.69 e), In with 4 O has 13% (and gains 0.31 e)", "closest_of_those_metals": "In–In at 2.83 Å, against 3.46 in the perfect film"}, "H's_wavenumbers_cm⁻¹": [3612, 865, 642], "film's_change": {"furthest_move": "O by 1.32 Å", "move_over_0.5_Å": "10 O, 1 In and 1 Ga", "bonds_broken": "4 In–O and 3 Ga–O", "bonds_made": "4 In–O and 1 Ga–O"}, "atoms_within_3.5_Å_xyz": "H 0.00 0.00 0.00; O 0.39 -0.86 0.24; O 0.40 1.98 0.09; In 1.78 -0.87 1.96; In -0.44 -2.85 0.15; Ga 2.09 1.87 -0.72; O 2.86 0.21 -0.82; In 1.73 -1.06 -2.18; In 0.50 2.06 2.28; In -0.12 0.90 -3.04; O -0.04 0.28 3.30; O -2.15 -2.42 -0.91; O 2.39 1.13 2.13; O -2.78 0.62 1.98; O 1.13 -2.87 1.64", "formation_energy_eV": {"r²SCAN": 0.23, "HSE06": -0.07, "DD-PBE0": -0.42, "HISS": -0.56, "HSE06, relaxed": -0.12}, "notes": ["The film doesn't go back once this form is undone, but in r²SCAN stays 0.25 eV over where it began, which could hide a gain of its own."]}, {"hydrogen_is": "a hydroxyl", "hydrogen": [{"nearest_O_Å": 1.004, "next_O_Å": 1.61, "between_those_O_Å": 2.6, "nearest_O's_metals": "In at 2.18 Å (6 O), In at 2.24 Å (5 O), In at 2.32 Å (5 O)", "Bader_charge_e": 0.61}], "trapped_electrons": {"of_the_highest_filled_level": "In with 4 O has 23% (and gains 0.76 e), In with 4 O has 12% (and gains 0.39 e)", "closest_of_those_metals": "In–In at 2.90 Å, against 3.32 in the perfect film"}, "H's_wavenumbers_cm⁻¹": [2923, 1186, 1028], "film's_change": {"furthest_move": "O by 1.65 Å", "move_over_0.5_Å": "9 O, 3 In and 1 Ga", "bonds_broken": "5 In–O and 2 Ga–O", "bonds_made": "4 In–O and 2 Ga–O"}, "atoms_within_3.5_Å_xyz": "H 0.00 0.00 0.00; O -0.95 -0.32 0.01; O 1.59 0.26 0.04; In -0.63 -2.47 0.55; O -0.52 1.44 -2.19; In -1.98 0.16 1.88; In -1.51 -0.44 -2.24; In 1.46 1.68 -1.61; In 1.51 0.20 2.31; O -0.30 1.12 2.79; O -0.93 -2.38 -1.67; O -0.72 -1.69 2.49; In 2.87 -1.48 -0.03; O 2.18 -1.69 1.92", "formation_energy_eV": {"r²SCAN": 0.4, "HSE06": 0.2, "DD-PBE0": -0.13, "HISS": -0.03, "HSE06, relaxed": 0.16}}], "that_level_with_the_lower_of_H⁻_and_a_hydroxyl_beside_two_trapped_electrons_eV": {"r²SCAN": 0.74, "HSE06": 0.53, "DD-PBE0": 0.2, "HISS": 0.21, "HSE06, relaxed": 0.5}, "methods_agree_on_that_one's_sign": true, "notes": ["The defect was undone at 44 minima of charge +1, and the film gained under 0.05 eV at each."], "run_times": ["rough r²SCAN relaxations of a search, in our DFT code, 183 runs (180 to 181 atoms): 142 to 3,011 s each on 4 vCPUs (AMD EPYC, Intel Xeon).", "r²SCAN single points at the search's sites, with the search for lower states, in our DFT code, 5 runs (181 atoms): 3,246 to 9,172 s each on 8 vCPUs (AMD EPYC, Intel Xeon).", "r²SCAN single points at the search's sites, with the search for lower states, in our DFT code (181 atoms): 11 s on one H100.", "r²SCAN relaxation and single point, in our DFT code, 13 runs (180 to 181 atoms): 166 to 806 s each on 8 vCPUs (AMD EPYC, AMD EPYC 9755, Intel Xeon).", "single points in HSE06, DD-PBE0, HISS, with the search for lower states, in our DFT code, 13 runs (181 atoms): 42 to 76 s each on one H100.", "HSE06 relaxation and single point, in our DFT code, 6 runs (181 atoms): 24 to 25 s each on one H100.", "single points in HSE06, DD-PBE0, HISS, with the search for lower states, in our DFT code (180 atoms): 38 s on one H200.", "HSE06 relaxation and single point, in our DFT code (180 atoms): 20 s on one H200.", "rough r²SCAN relaxations of a search, in our DFT code (180 atoms): 60 s on 8 vCPUs (AMD EPYC).", "single points in r²SCAN, HSE06, DD-PBE0, HISS, with the search for lower states, in our DFT code (180 atoms): 132 s on one H200.", "single points in HSE06, with the search for lower states, in our DFT code (180 atoms): 38 s on one H200.", "single points in HSE06, DD-PBE0, HISS, with the search for lower states, in our DFT code, 10 runs (181 atoms): 759 to 1,945 s each on 16 vCPUs (AMD EPYC, Intel Xeon).", "HSE06 relaxation and single point, in our DFT code, 3 runs (181 atoms): 487 to 721 s each on 16 vCPUs (AMD EPYC, Intel Xeon).", "the whole cell's rough r²SCAN force constants, by finite differences, in our DFT code, 10 runs (181 atoms): 7,593 to 31,596 s each on 4 vCPUs (AMD EPYC, Intel Xeon).", "r²SCAN saddle search and single point, in our DFT code, 14 runs (181 atoms): 199 to 858 s each on 8 vCPUs (AMD EPYC, Intel Xeon).", "HSE06 saddle search and single point, in our DFT code, 9 runs (181 atoms): 33 to 87 s each on one H100.", "HSE06 saddle search and single point, in our DFT code, 5 runs (181 atoms): 656 to 1,212 s each on 16 vCPUs (AMD EPYC, Intel Xeon).", "the whole cell's rough r²SCAN force constants, by finite differences, in our DFT code, 8 runs (181 atoms): 155 to 238 s each on one H100.", "the molecule H₂ in each method, in our DFT code (2 atoms): 61 s on one H200.", "r²SCAN force constants by finite differences, in our DFT code, 9 runs (181 atoms): 163 to 647 s each on 8 vCPUs (AMD EPYC, AMD EPYC 9755, Intel Xeon)."]}